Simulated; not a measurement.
{"formula": "Zn3BeSe4", "space_group": "P-43m", "property": "band gap", "method": {"name": "HSE06, without phonons or spin–orbit coupling, but for the values that name the coupling", "program": "dft", "known_error": "In our tests on 150 semiconductors to which it gave 1 to 4 eV, HSE06 missed the measured gap by 0.3 eV on average, and was up to about 1 eV too narrow in ionic ones."}, "notes": ["The change that spin–orbit coupling makes to the gap is from HSE06 made self-consistent with it.", "In our tests on 16 gaps under 4 eV, HSE06 with the coupling was 0.2 eV narrower than measured on average, and it can be 1 eV narrower in an ionic crystal."], "values": {"band_gap_eV": 2.99, "gap_type": "direct", "valence_top_at": "Γ", "conduction_bottom_at": "Γ", "least_direct_gap_eV": 2.99, "band_gap_with_spin_orbit_eV": 2.85, "least_direct_gap_with_spin_orbit_eV": 2.85}, "structure": {"cell": {"a": 5.54}, "sites": [["Zn", "3c", 0, 0.5, 0.5], ["Be", "1a", 0, 0, 0], ["Se", "4e", 0.2367, 0.2367, 0.2367]], "relaxed_in": "r²SCAN", "starting_structure": "a calculated one, made by putting other elements into a structure from the Materials Project or the Crystallography Open Database and relaxing it with the learned potential PET-OMat"}, "ground_state": {"method": "r²SCAN", "program": "dft", "energy_above_hull_meV_per_atom": 17, "band_gap_eV": 2.48, "magnetic_order": "none"}, "run_times": {"this_property": ["HSE06 single point (8 atoms, 54 k-points): 9 s on 16 vCPUs (AMD EPYC).", "r²SCAN+SOC single point with band energies (8 atoms, 32 k-points, with a search for the band edges over many further k-points): 6 s on 16 vCPUs (AMD EPYC).", "HSE06+SOC single point (8 atoms, 54 k-points): 44 s on 16 vCPUs (AMD EPYC).", "Together these used 16 vCPU-minutes."]}}